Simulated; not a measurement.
{"material": "amorphous SiO₂/largely crystalline HfO₂ with an oxide layer of 75% Ga and 25% Nd", "family": "dipole layers between amorphous silica and largely crystalline hafnia", "design": {"dopant": "Ga", "codopant": "Nd", "share": 25}, "added_cations_1e14_per_cm2": {"Ga": 5.44, "Nd": 1.81}, "method": "Learned potentials made this structure. NEP89 quenched the two films, and PET-MAD relaxed them, and then, with every mass set to 25 u, melted the middle of the stack at 5000 K, held it at 3200 K for 4.5 ps, cooled it to 1400 K in 9 ps and then to 100 K, and relaxed it. r²SCAN in our DFT code at 500 eV (PAW, Γ point, dipole correction) then relaxed it for up to 12 steps, towards 0.12 eV/Å. Atoms tagged 0 stayed where the potentials put them, and those tagged 2 moved as one body. The undoped stacks' and crystalline oxides' values were calculated beforehand in our DFT code, with the same PAW files. A threshold shift is the vacuum step of a blank, which is the same stack with a layer of HfO₂, less this stack's. The learned potential is poor for open 4f shells, so it melted La in place of Nd, and only the DFT relaxation tells the two apart. There Nd is trivalent, with its 4f electrons held in the core, so their levels are left out of the gap.", "check_against_measurements": "This method missed its check: for six elements, differences between mean shifts were 0.32 V off, where 0.25 was allowed and predicting no change gives 0.44. That supports a large change's direction, and not its size. The other quantities are unchecked. No measured shift was compared for Ga. No measured shift was compared for Nd.", "limits": "There is no silicon channel, gate metal or fixed charge, and the layer was put at the interface by hand. The potentials have no explicit long-range electrostatics. PET-MAD's energies favour large dipoles more than r²SCAN's do, so it probably exaggerates differences between layers. The slab's free faces can set its gap. The melt's height is fixed by an assumed volume for each oxide, which the added thickness mostly repeats.", "note": "This is one small glass. Its step scatters from glass to glass by 0.6 to 1.2 V, depending on the layer, so only the mean of many is a prediction. A state's shares are as our DFT code divides it among the atoms, and another division would give other shares.", "caution": "Some of these results are doubtful; see the notes after them.", "zero_of_the_shifts": "The blank only adds HfO₂ to HfO₂, which should shift nothing, yet its vacuum step lies 0.26 ± 0.05 V from that of the stack with no layer, for an unknown cause. So the zero of these shifts is unsure by about that much, and those from the blank were mostly more negative than the measured ones. This layer's mean shift is negative from the blank and positive from the stack with no layer, so the calculation doesn't show which way it moves a threshold.", "threshold_shift_of_all_cells_V": {"mean": -0.177, "standard_error": 0.075, "cells": 128, "mean_from_the_stack_with_no_layer": 0.088}, "r2SCAN": {"vacuum_step_hafnia_less_silica_eV": -1.84, "slab_gap_eV": 4.12, "highest_filled_state_shares": {"Si": 0.03, "O": 0.96, "Hf": 0.0, "Ga": 0.0, "Nd": 0.0}, "lowest_empty_state_shares": {"Si": 0.01, "O": 0.55, "Hf": 0.2, "Ga": 0.21, "Nd": 0.01}, "threshold_shift_V": 0.214, "largest_force_left_eV_per_angstrom": 0.119, "dopants": {"Ga": {"effective_coordination_number": 3.77, "oxygen_bond_angstrom": 1.844, "share_of_its_oxygens_on_Si": 0.42, "share_of_its_oxygens_on_Hf": 0.63}, "Nd": {"effective_coordination_number": 5.27, "oxygen_bond_angstrom": 2.372, "share_of_its_oxygens_on_Si": 0.3, "share_of_its_oxygens_on_Hf": 0.7}}, "Si_O_Si_bridges": 39, "oxygens_on_one_Si": 17, "O_O_bonds": 0}, "structure_from_the_learned_potentials": {"cell_angstrom": [10.5, 10.5, 29.0], "elements": "Si Si O O Si O O Si O Si Si Si O O O O Si Si O O O O Si O O O O O Si O Si O O O O O Si O Si O Si O O O O O O O O O Si O Si Si Si Si O Si O O O O O Si Si O O O O O O Si O O O O O O Hf O O O O O Hf O O Hf O Hf O O Hf O O O Hf Hf O Hf Hf O O Hf O O O O Hf Hf O Hf Hf Hf O O O O Hf O O O O O O O Hf O Hf Hf O O Hf O O O O Hf Hf Hf O Hf O O Ga Nd O O O Ga O O O Ga Nd Ga Ga O O O O Ga O O", "tags": "10011110111001011101001010100101101010011100011111101000111000010011101011221221211222222111112112122221121222212121111222111111212221212121112211111111111111111111", "positions_angstrom": [[6.995, 5.374, 12.409], [10.06, 7.42, 6.381], [2.42, 7.739, 7.519], [3.645, 8.02, 9.831], [1.277, 1.242, 18.917], [0.869, 3.513, 9.585], [4.714, 3.378, 9.78], [6.4, 3.985, 6.927], [5.287, 1.146, 11.124], [2.368, 0.348, 12.05], [9.785, 1.078, 12.36], [7.18, 6.887, 6.074], [9.618, 8.591, 7.433], [5.606, 2.227, 13.738], [2.889, 2.609, 8.443], [0.435, 9.497, 9.748], [10.384, 3.837, 10.821], [7.559, 4.197, 9.769], [6.654, 5.325, 5.985], [0.249, 5.009, 11.855], [2.307, 5.9, 5.724], [6.117, 7.909, 5.344], [4.064, 5.76, 13.252], [0.992, 3.598, 6.917], [3.313, 1.325, 12.905], [8.722, 7.001, 5.515], [9.318, 7.714, 10.755], [6.251, 1.048, 8.491], [8.091, 9.01, 7.797], [5.56, 5.186, 13.189], [3.432, 8.661, 8.369], [2.001, 0.903, 10.597], [5.32, 10.156, 13.373], [0.709, 1.144, 8.365], [6.816, 5.256, 10.776], [4.889, 4.062, 7.497], [9.413, 9.247, 10.325], [2.571, 5.163, 8.198], [4.986, 8.916, 5.969], [1.62, 7.412, 11.477], [1.501, 0.1, 9.267], [10.077, 8.152, 13.322], [0.806, 8.001, 5.477], [0.138, 6.085, 7.142], [6.625, 2.439, 6.346], [9.062, 1.398, 13.717], [7.164, 2.694, 10.233], [9.153, 10.387, 11.483], [0.282, 5.416, 14.838], [7.566, 6.841, 12.785], [3.091, 7.934, 11.357], [2.778, 10.134, 8.362], [0.57, 9.3, 13.9], [1.266, 2.675, 8.252], [3.678, 4.028, 8.563], [6.469, 0.862, 6.866], [4.082, 7.037, 12.262], [4.986, 1.107, 12.741], [9.107, 4.375, 10.03], [7.447, 4.266, 8.126], [7.717, 10.283, 6.81], [4.834, 8.659, 7.575], [3.55, 8.438, 5.282], [5.747, 2.029, 9.824], [1.484, 5.181, 6.972], [7.299, 7.582, 7.56], [2.052, 8.967, 14.33], [8.173, 9.519, 9.315], [0.936, 7.828, 16.635], [5.354, 0.035, 5.942], [3.11, 9.464, 11.88], [2.321, 7.546, 5.904], [5.471, 7.79, 15.79], [5.76, 9.416, 18.091], [3.736, 4.323, 23.666], [6.182, 7.818, 23.714], [5.672, 2.545, 18.053], [6.501, 6.066, 21.902], [7.618, 0.818, 22.182], [3.109, 2.478, 18.057], [3.78, 6.062, 21.706], [10.446, 0.73, 19.751], [5.138, 0.727, 19.701], [9.035, 9.565, 21.705], [7.619, 4.317, 22.188], [8.989, 7.818, 23.663], [3.735, 0.818, 23.657], [2.37, 7.815, 22.184], [6.176, 0.813, 23.707], [2.015, 4.188, 18.011], [5.374, 4.303, 19.75], [0.543, 5.596, 18.058], [9.909, 6.088, 16.402], [2.723, 7.683, 20.115], [8.983, 0.82, 23.658], [10.471, 9.986, 15.27], [5.563, 9.683, 15.269], [10.283, 6.065, 23.291], [8.771, 7.597, 15.794], [2.37, 4.317, 22.188], [5.035, 9.563, 23.286], [6.5, 2.568, 21.9], [1.255, 9.566, 21.904], [6.904, 4.25, 18.078], [7.886, 0.85, 19.998], [6.18, 4.313, 23.718], [0.633, 2.816, 18.814], [9.029, 2.571, 21.706], [5.032, 6.064, 23.294], [2.366, 0.818, 22.186], [3.78, 2.574, 21.707], [1.594, 7.374, 18.457], [7.621, 7.815, 22.188], [4.321, 5.987, 19.708], [1.251, 6.065, 21.897], [2.778, 4.374, 19.959], [2.521, 0.843, 19.948], [0.14, 8.287, 19.32], [9.157, 2.507, 19.571], [8.987, 4.323, 23.664], [3.783, 9.563, 21.701], [1.25, 2.566, 21.896], [8.467, 9.965, 17.749], [2.891, 4.654, 13.022], [6.39, 0.856, 16.164], [3.314, 5.949, 17.878], [4.29, 2.568, 19.651], [7.941, 4.239, 13.038], [10.282, 9.565, 23.293], [4.084, 9.459, 19.563], [0.932, 7.813, 23.714], [0.926, 0.818, 23.715], [5.032, 2.566, 23.293], [5.592, 4.444, 16.31], [0.93, 4.314, 23.714], [8.017, 4.136, 19.86], [3.739, 7.816, 23.656], [6.71, 0.789, 18.186], [10.281, 2.566, 23.291], [2.017, 9.637, 16.289], [7.879, 8.065, 19.937], [9.245, 9.538, 19.633], [6.506, 9.564, 21.894], [9.029, 6.068, 21.705], [4.869, 6.161, 16.308], [4.281, 2.442, 15.851], [7.63, 9.5, 14.677], [0.806, 0.162, 12.811], [3.612, 6.099, 14.844], [1.997, 4.964, 14.582], [10.235, 2.391, 11.58], [6.029, 6.236, 18.147], [5.168, 7.824, 20.028], [8.255, 7.916, 13.969], [7.715, 2.893, 14.718], [10.486, 6.783, 11.734], [6.547, 7.882, 18.747], [8.156, 2.392, 17.856], [3.762, 0.061, 15.843], [8.394, 4.853, 16.77], [1.25, 0.557, 17.473], [8.874, 9.48, 16.06], [2.311, 3.864, 16.031], [2.946, 8.935, 17.957]]}, "structure_after_r2SCAN": {"cell_angstrom": [10.5, 10.5, 29.0], "elements": "Si Si O O Si O O Si O Si Si Si O O O O Si Si O O O O Si O O O O O Si O Si O O O O O Si O Si O Si O O O O O O O O O Si O Si Si Si Si O Si O O O O O Si Si O O O O O O Si O O O O O O Hf O O O O O Hf O O Hf O Hf O O Hf O O O Hf Hf O Hf Hf O O Hf O O O O Hf Hf O Hf Hf Hf O O O O Hf O O O O O O O Hf O Hf Hf O O Hf O O O O Hf Hf Hf O Hf O O Ga Nd O O O Ga O O O Ga Nd Ga Ga O O O O Ga O O", "tags": "10011110111001011101001010100101101010011100011111101000111000010011101011221221211222222111112112122221121222212121111222111111212221212121112211111111111111111111", "positions_angstrom": [[7.058, 5.336, 12.308], [10.06, 7.42, 6.381], [2.42, 7.739, 7.519], [3.75, 7.967, 9.782], [1.593, 0.901, 18.767], [0.886, 3.493, 9.591], [4.707, 3.371, 9.782], [6.4, 3.985, 6.927], [5.302, 1.093, 11.07], [2.462, 0.29, 12.008], [9.863, 0.986, 12.38], [7.18, 6.887, 6.074], [9.618, 8.591, 7.433], [5.748, 2.092, 13.674], [2.889, 2.609, 8.443], [0.463, 9.503, 9.761], [10.4, 3.76, 10.832], [7.581, 4.163, 9.746], [6.654, 5.325, 5.985], [0.296, 4.939, 11.842], [2.307, 5.9, 5.724], [6.117, 7.909, 5.344], [4.16, 5.645, 13.145], [0.992, 3.598, 6.917], [3.429, 1.196, 12.923], [8.722, 7.001, 5.515], [9.39, 7.649, 10.671], [6.251, 1.048, 8.491], [8.091, 9.01, 7.797], [5.647, 5.051, 13.082], [3.432, 8.661, 8.369], [2.063, 0.906, 10.591], [5.497, 10.024, 13.25], [0.709, 1.144, 8.365], [6.83, 5.254, 10.69], [4.889, 4.062, 7.497], [9.443, 9.204, 10.314], [2.571, 5.163, 8.198], [4.986, 8.916, 5.969], [1.739, 7.294, 11.332], [1.514, 0.113, 9.271], [10.242, 7.983, 13.204], [0.806, 8.001, 5.477], [0.138, 6.085, 7.142], [6.625, 2.439, 6.346], [9.198, 1.33, 13.76], [7.156, 2.678, 10.231], [9.198, 10.292, 11.53], [0.492, 5.058, 14.759], [7.543, 6.829, 12.674], [3.196, 7.862, 11.299], [2.778, 10.134, 8.362], [0.746, 9.124, 13.774], [1.266, 2.675, 8.252], [3.678, 4.028, 8.563], [6.469, 0.862, 6.866], [4.173, 6.987, 12.245], [5.097, 0.984, 12.684], [9.126, 4.303, 10.041], [7.447, 4.266, 8.126], [7.717, 10.283, 6.81], [4.834, 8.659, 7.575], [3.55, 8.438, 5.282], [5.739, 2.026, 9.804], [1.484, 5.181, 6.972], [7.299, 7.582, 7.56], [2.227, 8.734, 14.15], [8.196, 9.511, 9.32], [1.203, 7.502, 16.473], [5.354, 0.035, 5.942], [3.176, 9.403, 11.785], [2.321, 7.546, 5.904], [5.771, 7.46, 15.543], [6.077, 9.052, 17.897], [4.102, 3.947, 23.491], [6.548, 7.442, 23.539], [5.955, 2.228, 17.9], [6.868, 5.69, 21.727], [7.984, 0.442, 22.007], [3.391, 2.126, 17.904], [4.147, 5.686, 21.531], [10.768, 0.37, 19.591], [5.442, 0.369, 19.505], [9.401, 9.189, 21.53], [7.985, 3.941, 22.013], [9.355, 7.442, 23.488], [4.101, 0.442, 23.482], [2.736, 7.439, 22.008], [6.543, 0.437, 23.532], [2.298, 3.844, 17.833], [5.695, 3.969, 19.599], [0.832, 5.253, 17.88], [10.155, 5.801, 16.278], [3.056, 7.303, 19.932], [9.349, 0.444, 23.483], [10.707, 9.754, 15.186], [5.809, 9.392, 15.092], [10.649, 5.689, 23.116], [9.018, 7.334, 15.668], [2.736, 3.941, 22.013], [5.401, 9.187, 23.11], [6.866, 2.192, 21.724], [1.621, 9.19, 21.729], [7.2, 3.899, 17.956], [8.205, 0.495, 19.841], [6.547, 3.937, 23.542], [0.944, 2.468, 18.674], [9.395, 2.195, 21.53], [5.398, 5.688, 23.118], [2.733, 0.442, 22.011], [4.146, 2.198, 21.532], [1.914, 7.021, 18.268], [7.988, 7.439, 22.012], [4.631, 5.645, 19.526], [1.617, 5.689, 21.722], [3.103, 3.994, 19.792], [2.844, 0.492, 19.782], [0.48, 7.964, 19.143], [9.469, 2.136, 19.398], [9.353, 3.947, 23.488], [4.149, 9.187, 21.526], [1.616, 2.19, 21.721], [8.746, 9.662, 17.619], [2.99, 4.566, 12.829], [6.575, 0.563, 16.03], [3.594, 5.572, 17.72], [4.593, 2.231, 19.482], [8.072, 4.246, 12.91], [10.648, 9.189, 23.118], [4.413, 9.088, 19.372], [1.298, 7.437, 23.538], [1.292, 0.442, 23.54], [5.398, 2.19, 23.117], [5.91, 4.077, 16.087], [1.296, 3.938, 23.539], [8.343, 3.775, 19.703], [4.105, 7.44, 23.481], [6.998, 0.455, 18.016], [10.647, 2.19, 23.115], [2.278, 9.306, 16.134], [8.216, 7.685, 19.74], [9.563, 9.182, 19.462], [6.872, 9.188, 21.719], [9.395, 5.692, 21.53], [5.204, 5.818, 16.081], [4.536, 2.065, 15.792], [7.863, 9.286, 14.562], [0.913, 0.054, 12.771], [3.773, 5.839, 14.778], [2.21, 4.633, 14.472], [10.282, 2.298, 11.571], [6.309, 5.888, 17.938], [5.508, 7.47, 19.851], [8.454, 7.687, 13.876], [7.799, 2.896, 14.578], [10.6, 6.702, 11.586], [6.87, 7.525, 18.556], [8.441, 2.059, 17.7], [4.014, -0.262, 15.702], [8.639, 4.541, 16.599], [1.56, 0.225, 17.322], [9.112, 9.233, 15.92], [2.596, 3.487, 15.861], [3.26, 8.568, 17.772]]}, "notes_on_the_results": {"known_limit": "Where our DFT code holds a lanthanide's 4f shell in the core, it uses pslibrary's PAW files with an added f projector. That projector was set by agreement with VASP, so a repeat in VASP isn't wholly independent. "}, "run_times": ["melt and quench of 2 cells with the learned potential PET-MAD, 64 runs (164 atoms): 2,640 to 5,559 s each on 4 vCPUs (AMD EPYC, Intel Xeon).", "r²SCAN relaxation in our DFT code, 128 runs (164 atoms): 117 to 1,167 s each on 16 vCPUs (AMD EPYC, Intel Xeon).", "HSE06 single point in our DFT code, 4 runs (164 atoms): 481 to 775 s each on 16 vCPUs (AMD EPYC, Intel Xeon)."]}